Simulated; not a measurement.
{"formula": "CuSe6F2", "space_group": "P-1", "property": "lattice thermal conductivity", "of": {"temperature_K": 300}, "method": {"name": "the phonons' Boltzmann equation by relaxation times, with three-phonon and isotope scattering but none by spins, and wave-like tunnelling between branches, on forces from r²SCAN+rVV10", "program": "The DFT code and phono3py 4.13, with our own scripts for the force constants", "known_error": "In our tests near 300 K, some in PBEsol, crystals that were too anharmonic for this method or had imaginary modes came out at 0.3 to 4 times the measured value."}, "notes": ["The crystal is taken as perfectly ordered, and any mixing of its elements on one kind of site, as in a solid solution, would usually lower the conductivity, and greatly if their masses differ widely.", "The forces are those of the antiferromagnetic state that was calculated, at 0 K. Heat that the spins carry is left out, and so is their scattering of phonons. That scattering would lower the lattice's part, above all where the spins are disordered. In our test at 300 K, MnF₂, MnO and MnTe, and NiO and Fe₂O₃ with a U, came out at 0.7 to 1.4 times their measured conductivities, but Cr₂O₃ at 3.4 times.", "An element's sites are numbered in the order in which the structure lists them.", "Wavevectors q are in the reciprocal axes of the conventional cell.", "The remaining notes are on the crystal's structure and ground state.", "Without a U, the gap in r²SCAN+rVV10 of a compound with moments on an open d shell can be several times too narrow.", "r²SCAN+rVV10 can choose the wrong magnetic order, or give one to a crystal that really has none."], "caution": "Some of these results are doubtful; see the notes after them.", "values": {"conductivity_W_per_m_K": null}, "structure": {"cell": {"a": 4.2, "b": 7.05, "c": 7.146, "alpha": 76.4, "beta": 104.73, "gamma": 96.57}, "sites": [["Cu", "1a", 0, 0, 0], ["Se", "2i", 0.2104, 0.7858, 0.5229], ["Se", "2i", -0.0128, 0.4238, 0.2229], ["Se", "2i", 0.203, 0.2753, 0.7567], ["F", "2i", 0.3572, 0.0581, 0.1886]], "relaxed_in": "r²SCAN+rVV10", "starting_structure": "a calculated one from the Alexandria database"}, "ground_state": {"method": "r²SCAN+rVV10", "program": "dft", "energy_above_hull_meV_per_atom": 111, "magnetic_order": "antiferromagnetic"}, "notes_on_the_results": {"notes": ["The conductivity isn't settled, since the fitted force constants give imaginary phonons, among them one of 11i cm⁻¹ at q = (1/3, 1/3, −1/3) (in the Brillouin zone of P-1), with 48% of its kinetic energy on Se (18% on Se1 and 18% on Se3), 27% on F and 26% on Cu, so the crystal may be unstable at 0 K in this method, though the error from the fit or the k-points can be as large in a soft mode.", "With the imaginary modes simply left out, phono3py gives 0.42 W/(m K) at 300 K, as a mean over directions, with principal values from 0.22 to 0.70. That is by relaxation times and tunnelling, and without four-phonon scattering. It may be far off, and counts as no value. In our test in DFT, five real crystals with modes of up to 110i cm⁻¹ came out at 0.3 to 1.9 times their measured conductivities.", "In its harmonic spectrum, by frozen waves, a mode at Γ or on the zone's boundary is too soft, beside the calculation's noise, to be sure of its frequency or that it's real.", "The remaining notes are on the crystal's structure and ground state.", "The crystal's relaxation moved far from the starting structure.", "Started from a learned potential's guess instead, DFT relaxes the crystal into another form, with space group C2/m and 21.99 Å³ per atom, which is 10 meV per atom lower, and which the energy above the hull doesn't count."]}, "run_times": {"this_property": ["Drawing of randomly displaced supercells: 2 s on 4 vCPUs (Intel Xeon).", "r²SCAN+rVV10 single point, 82 runs (spin-polarised): from 19 s (54 atoms, 4 k-points) to 2.3 min (90 atoms, 6 k-points) on 16 vCPUs (AMD EPYC), summing to 83 min.", "PBEsol+U single point, 3 runs (18 atoms, spin-polarised): from 9 s (36 k-points) to 28 s (144 k-points) on 16 vCPUs (AMD EPYC), summing to 47 s.", "PBEsol+U single point, 2 runs (18 atoms, 18 k-points, spin-polarised, light settings): 15 s each on 4 vCPUs (AMD EPYC).", "PBEsol+U search for the lowest filling of the orbitals, 2 runs (18 atoms, 8 k-points, spin-polarised, light settings): 12 to 18 s each on 4 vCPUs (AMD EPYC).", "PBEsol+U relaxation, 2 runs (18 atoms, spin-polarised): 67 s (60 k-points, 15 steps) and 70 s (294 k-points, 2 steps) on 16 vCPUs (AMD EPYC).", "PBEsol+U single point with band energies, 3 runs (18 atoms, 294 k-points, spin-polarised): from 64 s (bands at 15 k-points) to 2.0 min (bands at 365 k-points) on 16 vCPUs (AMD EPYC), summing to 4.4 min.", "phono3py, harmonic phonons, after a fit of force constants to given forces (9 atoms, 1,053 q-points): 99 s on 16 vCPUs (AMD EPYC).", "phono3py, phonon Boltzmann transport by relaxation times with three-phonon scattering, after a fit of force constants to given forces (9 atoms, 1,053 q-points): 4.9 min on 16 vCPUs (AMD EPYC).", "Together these used 26 vCPU-hours."]}}